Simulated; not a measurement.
{"formula": "LaAl5", "space_group": "Cmmm", "property": "relaxed structure and formation energy", "method": {"name": "r²SCAN", "program": "dft", "known_error": "On alloys and other crystals with few anions or none in our tests, it missed measured formation enthalpies by 0.05 eV per atom and volumes by 1.5% on average. Its competing phases and elements may have used any of our builds. Put on one zero, their energies agreed within 0.13 meV per atom in nine of ten, but about one magnetic run in fifty ended in another state."}, "notes": ["The hull is built from a list of measured and predicted phases of these elements, in the same method. Most of those were relaxed by a learned potential and then loosely by DFT, which in a few left the potential's cell as it was.", "The states at the Fermi level are averaged over about 0.1 eV.", "A label such as Al1 counts that element's sites, in the structure's order.", "The formation energy is relative to double hcp La and fcc Al."], "values": {"formation_energy_eV_per_atom": -0.158, "energy_above_hull_meV_per_atom": 164, "cohesive_energy_eV_per_atom": 3.81, "band_gap_eV": 0.0, "states_at_fermi_level_per_eV_per_atom": 0.3, "unenhanced_sommerfeld_coefficient_mJ_per_K2_per_mol_of_atoms": 0.71, "density_g_per_cm3": 3.78, "volume_Å3_per_atom": 20.04, "magnetic_order": "none", "dimensions_of_bonding": 3, "is_polar": false, "nearest_neighbours_Å": {"Al–Al": 2.71, "La–Al": 3.11}, "neighbours": {"La": "12 Al (4 at 3.11, 4 at 3.13 and 4 at 3.18 Å) [cuboctahedron]", "Al1": "8 Al (4 at 3.10 and 4 at 3.19 Å) and 4 La at 3.13 Å [cuboctahedron]", "Al2": "10 Al (4 at 2.71 to 2.79 and 6 at 3.13 to 3.19 Å) and 2 La at 3.18 Å [cuboctahedron]", "Al3": "10 Al at 2.79 to 3.13 Å and 2 La at 3.11 Å [cuboctahedron]"}, "lowest_mixture_of_other_formulas": [{"formula": "La3Al11", "space_group": "Immm", "share_of_atoms": 0.778, "formation_energy_eV_per_atom": -0.414, "structure_is_from": "the Materials Project"}, {"formula": "Al", "share_of_atoms": 0.222}], "energy_above_that_mixture_meV_per_atom": 164}, "structure": {"cell": {"a": 4.41, "b": 12.277, "c": 4.442}, "sites": [["La", "2a", 0, 0, 0], ["Al", "2c", 0.5, 0, 0.5], ["Al", "4i", 0, 0.3139, 0], ["Al", "4j", 0, 0.177, 0.5]], "relaxed_in": "r²SCAN", "before_relaxation": {"source": "a guess, made by putting other elements into a known structure and scaling its cell", "space_group": "Cmmm", "cell": {"a": 4.34, "b": 12.543, "c": 4.324}, "sites": [["La", "2a", 0, 0, 0], ["Al", "2c", 0.5, 0, 0.5], ["Al", "4i", 0, 0.3253, 0], ["Al", "4j", 0, 0.1712, 0.5]]}}, "notes_on_the_results": {"notes": ["DFT reaches this structure both by itself and after a learned potential has taken the relaxation's first steps. No distortion of lower symmetry was looked for, except any that an order of spins or orbitals brings, so the crystal may be unstable against one.", "Another structure of this formula, one from Alexandria in space group P6/mmm, lies 128 meV per atom below the crystal. That structure has a formation energy of −0.286 eV per atom and 20.0 Å³ per atom, and is listed with 6 atoms in its primitive cell. On its own mesh of k-points, that structure's gap is zero in r²SCAN.", "No moments survive from a start with parallel spins."]}, "run_times": {"relaxation_and_ground_state": ["The learned potential PET-MAD, first guess at the structure, which DFT may not use (6 atoms): 9 s on 4 vCPUs (Intel Xeon).", "r²SCAN single point, 5 runs (6 atoms): from 6 s (270 k-points, light settings) to 13 s (756 k-points) on 4 vCPUs (Intel Xeon), summing to 48 s.", "r²SCAN relaxation, 2 runs (6 atoms): 8 s (144 k-points, 5 steps) and 18 s (288 k-points, 6 steps) on 4 vCPUs (Intel Xeon).", "r²SCAN relaxation (6 atoms, 756 k-points, 5 steps): 9 s on 16 vCPUs (Intel Xeon).", "r²SCAN single point with band energies (6 atoms, 420 k-points, bands at 304 k-points): 5 s on 16 vCPUs (Intel Xeon).", "Together these used 9.3 vCPU-minutes."]}}